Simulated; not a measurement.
{"formula": "Ba4Co6F19", "space_group": "C2", "property": "Bader charges", "method": {"name": "r²SCAN+U (U = 2.3 eV on Co), with Bader's analysis of the density", "program": "our DFT code", "known_error": "In our tests on over 100 crystals, our DFT code's and VASP's mean charges of an element differed by 0.01 e in the median, and by about 0.3 e at most, in perchlorates, where our DFT code's match a calculation with all the electrons."}, "notes": ["Sites are numbered by element in the order of the structure's list, and are given only where an element's atoms differ by 0.05 e or more.", "A Bader charge is not an oxidation state: in a salt it's usually smaller, and in an alloy it also counts how the atoms share the space.", "Our own script averages the atoms' charges, and gives any maximum of the density on a bond between two like atoms of a non-metal or metalloid to those atoms.", "The remaining notes are on the crystal's structure and ground state.", "In our tests on five chlorides and bromides, the gap in r²SCAN with a U was up to 1.5 eV too narrow. We have tested no fluoride, whose gap may be several eV too narrow.", "r²SCAN+U can choose the wrong magnetic order, or give one to a crystal that really has none.", "With a U, an order of the d orbitals can distort a crystal far more than it really does."], "caution": "The crystal's structure or ground state is in some doubt; see the notes after the results.", "values": {"mean_charges_e": {"Ba": 1.75, "Co": 1.41, "F": -0.81}, "charges_of_unlike_sites_e": {"Co1": 1.51, "Co2": 1.52, "Co3": 1.19, "Co4": 1.53, "F1": -0.86, "F2": -0.81, "F3": -0.81, "F4": -0.81, "F5": -0.81, "F6": -0.81, "F7": -0.81, "F8": -0.81, "F9": -0.81, "F10": -0.81, "F11": -0.81}, "mean_basin_volumes_Å3": {"Ba": 23.4, "Co": 9.6, "F": 13.9}}, "structure": {"cell": {"a": 13.313, "b": 9.456, "c": 9.352, "beta": 134.47}, "sites": [["Ba", "4c", 0.1666, 0, 0.5], ["Ba", "4c", 0.1667, 0.3332, 0.8343], ["Co", "2a", 0, 0.0038, 0], ["Co", "2a", 0, 0.327, 0], ["Co", "4c", 0.0019, 0.6704, 0.1402], ["Co", "4c", 0.1579, 0.6666, 0.6569], ["F", "2b", 0, 0.1677, 0.5], ["F", "2b", 0, 0.5162, 0.5], ["F", "2b", 0, 0.817, 0.5], ["F", "4c", 0.0003, 0.1661, 0.1484], ["F", "4c", 0.0415, 0.453, 0.2088], ["F", "4c", 0.0468, 0.8844, 0.8754], ["F", "4c", 0.1662, 0.6283, 0.8764], ["F", "4c", 0.1691, 0.7097, 0.4565], ["F", "4c", 0.1758, 0.6591, 0.174], ["F", "4c", 0.2115, 0.3342, 0.171], ["F", "4c", 0.2119, 0.9976, 0.254]], "relaxed_in": "r²SCAN+U (U = 2.3 eV on Co)", "starting_structure": "a calculated one from the Alexandria database"}, "ground_state": {"method": "r²SCAN+U", "program": "our DFT code", "energy_above_hull_meV_per_atom": 48, "magnetic_order": "ferrimagnetic"}, "notes_on_the_results": {"notes": ["The remaining notes are on the crystal's structure and ground state.", "The crystal's relaxation began in space group I23 with 29 atoms in the primitive cell, and didn't keep that symmetry.", "The lowest calculated mixture of competing phases rests on the fitted energy of Co, with which that metal's compounds are usually off by 0.1 eV for each of its atoms, and seldom by over 0.3. Alloys and other metal-rich compounds of Co are left out in r²SCAN+U, and one of them might lower the mixture."]}, "run_times": {"this_property": ["Our DFT code, r²SCAN+U single point with Bader charges (29 atoms, 6×6×6 k-mesh, spin-polarised): 3.2 min on 16 vCPUs (AMD EPYC)."]}}